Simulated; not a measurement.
{"formula": "HfTi2Pt4Sb4", "space_group": "I-42m", "property": "dielectric response", "method": {"name": "r²SCAN perturbation theory, at 0 K", "program": "dft"}, "notes": ["In our tests on crystals that have gaps under 1.5 eV and no Pb or Bi, the electronic permittivity was up to 40% off.", "The indices and the reflectance, at normal incidence, hold well below the gap and above the vibrations, and the polarisability is by Clausius and Mossotti's relation. A single permittivity is a mean over directions, and the single index and the reflectance follow from the mean electronic permittivity. The principal indices are listed lowest first, and the birefringence is their spread.", "Tensors have x along a and y in the plane of a and b, and a Born tensor is that of the atom at its site's listed position, with a row for each direction of the field. An element's sites are numbered in the structure's order.", "The listed frequencies are harmonic, at Γ and transverse, with each degenerate set given once. Stability away from Γ wasn't calculated.", "The static permittivity is for a cell that keeps its shape, so it leaves out any part from a piezoelectric strain.", "The values leave out spin–orbit coupling.", "The remaining notes are on the crystal's structure and ground state.", "With spin–orbit coupling a gap in r²SCAN is usually too narrow, so it needn't be nearer the real one than the gap without."], "caution": "Some of these results are doubtful; see the notes after them.", "structure": {"cell": {"a": 6.268, "c": 12.271}, "sites": [["Hf", "2a", 0, 0, 0], ["Ti", "4d", 0, 0.5, 0.25], ["Pt", "8i", 0.2362, 0.2362, 0.1336], ["Sb", "4c", 0, 0.5, 0], ["Sb", "4e", 0, 0, 0.2663]], "relaxed_in": "r²SCAN", "starting_structure": "a calculated one from the Open Quantum Materials Database"}, "values": {"static_permittivity": 20.7, "electronic_permittivity": 17.2, "ionic_permittivity": 3.47, "refractive_index": 4.15, "principal_refractive_indices": [4.086, 4.18, 4.18], "birefringence": 0.094, "reflectance_below_the_gap": 0.374, "electronic_polarisability_Å3_per_formula_unit": 48.6, "static_permittivity_tensor": [[21.1, 0, 0], [0, 21.1, 0], [0, 0, 19.9]], "electronic_permittivity_tensor": [[17.5, 0, 0], [0, 17.5, 0], [0, 0, 16.7]], "born_charges_e": [{"site": "Hf", "mean": 2.94, "tensor": [[3.08, 0, 0], [0, 3.08, 0], [0, 0, 2.67]]}, {"site": "Ti", "mean": 2.28, "tensor": [[2.2, 0.28, 0], [-0.28, 2.2, 0], [0, 0, 2.44]]}, {"site": "Pt", "mean": -3.44, "tensor": [[-3.44, 0.18, 0.14], [0.18, -3.44, 0.14], [-0.36, -0.36, -3.44]]}, {"site": "Sb1", "mean": 1.21, "tensor": [[1.52, 0, 0], [0, 0.92, 0], [0, 0, 1.19]]}, {"site": "Sb2", "mean": 1.92, "tensor": [[1.92, 0.06, 0], [0.06, 1.92, 0], [0, 0, 1.92]]}], "infrared_active_frequencies_cm-1": [89, 91, 117, 127, 135, 140, 161, 168, 178, 182, 200, 239, 249, 264], "permittivity_that_each_adds": [0.0, 0.34, 0.06, 0.0, 0.0, 0.27, 0.19, 0.19, 0.59, 0.19, 0.97, 0.37, 0.29, 0.0], "other_optical_frequencies_cm-1": [100, 103, 105, 139, 170, 183, 250], "highest_polar_longitudinal_frequency_cm-1": 264}, "ground_state": {"method": "r²SCAN", "program": "dft", "energy_above_hull_meV_per_atom": 8, "magnetic_order": "none"}, "notes_on_the_results": {"notes": ["The k-mesh may be coarse for the vibrations. It wasn't refined further, since a small error in their forces would change the static permittivity by under 4%.", "The least direct gap is only 1.34 eV in r²SCAN, whose gaps are usually too narrow, so the electronic permittivity and the figures that grow with it may be too large. In our tests r²SCAN's ε∞ was 7% above measurement in GaAs, but 29% in Cu₂O, whose band edge has d states.", "Of the 3.47 that the ions add to the mean permittivity, 0.97 comes from the vibration at 200 cm⁻¹ (kinetic energy 38% Sb, 38% Pt and 15% Hf), 0.59 from that at 178 cm⁻¹ (40% Pt, 39% Hf and 18% Sb) and 0.37 from that at 239 cm⁻¹ (80% Ti and 13% Sb). The lowest vibration that adds 0.1 or more is at 91 cm⁻¹ (68% Pt, 20% Sb and 12% Hf), and adds 0.34. The polar vibrations' mean frequency, weighted by what each adds and taken over inverse squares, is 161 cm⁻¹.", "The lowest optical vibration's kinetic energy is 68% Pt and 30% Sb, and the highest one's 78% Ti and 20% Sb.", "The remaining notes are on the crystal's structure and ground state.", "Without spin–orbit coupling, a narrow gap in r²SCAN of a compound of Sb, Te, Hg or Tl can be too wide as well as too narrow."], "on_the_method": {"known_error": "In our tests against measurements, in r²SCAN, electronic permittivities over 5, in transition metals' compounds, were typically 16% too high (12 crystals), and static ones from 20 to 40 were 16% off (20, mostly measured at room temperature)."}}, "run_times": {"this_property": ["r²SCAN DFPT Γ-point phonons, permittivity and Born charges with their ground state (11 atoms, 5×5×5 k-mesh, further k-points of its own for the field's response): 85 s on 16 vCPUs (AMD EPYC)."]}}